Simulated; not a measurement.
{"formula": "LaC", "space_group": "C2/m", "property": "band gap", "method": {"name": "HSE06, without phonons or spin–orbit coupling", "program": "dft", "known_error": "In our tests HSE06 closed several narrow gaps, of up to 0.3 eV, and an optical one of 0.75 eV. A zero can also be false where the real crystal has a lower symmetry."}, "structure": {"cell": {"a": 7.831, "b": 3.772, "c": 6.733, "beta": 94.69}, "sites": [["La", "4i", 0.1302, 0, 0.2829], ["C", "4i", 0.4206, 0, 0.4532]], "relaxed_in": "r²SCAN+rVV10", "starting_structure": "a calculated one from the Alexandria database"}, "values": {"band_gap_eV": 0.0}, "ground_state": {"method": "r²SCAN+rVV10", "program": "dft", "energy_above_hull_meV_per_atom": 7, "band_gap_eV": 0.0, "magnetic_order": "none"}, "notes_on_the_results": {"notes": ["The remaining notes are on the crystal's structure and ground state.", "The crystal's relaxation began in space group P-1 with 4 atoms in the primitive cell, and ended within 0.03 Å of the higher symmetry of space group C2/m."]}, "run_times": {"this_property": ["HSE06 single point with band energies (4 atoms, 144 k-points, bands at 9 k-points): 14 s on 16 vCPUs (AMD EPYC)."]}}